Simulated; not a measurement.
{"formula": "Na2Ti2As2O", "space_group": "I4/mmm", "property": "sound speeds, the Debye temperature, and rough estimates of the thermal conductivity", "method": {"name": "Christoffel's equation for sound, starting from the crystal as relaxed in vdW-DF-cx", "program": "VASP 6.6.1", "run_in": "vdW-DF-cx", "by_quantity": ["Debye temperature, longitudinal speed of sound, transverse speed of sound: vdW-DF-cx, from the elastic constants"], "in_general": "The elastic constants, from strained cells in the ground state's own method, give the speeds and the Debye temperature. Cahill's model gives the conductivity of a glass, and Slack's formula a rough one for the crystal, with no scattering calculated and the anharmonicity guessed from Poisson's ratio. In our test on 51 measured crystals, with r²SCAN's elastic constants, Slack's was typically off by a factor of 2.6, either way. The ground state's own program gives the stresses. Our own scripts fit the elastic constants to them, and apply the published formulas.", "caveats": ["The ground state's runs didn't search the filling of the open d or f shell, so a state of lower energy, perhaps with a gap, may have been missed."]}, "values": {"longitudinal_sound_speed_of_a_polycrystal_in_km/s": 5.21, "shear_sound_speed_of_a_polycrystal_in_km/s": 2.85, "Debye_mean_of_the_sound_speeds_in_km/s": 3.14, "highest_sound_speed_in_any_direction_in_km/s": 6.26, "lowest_sound_speed_in_any_direction_in_km/s": 2.55, "acoustic_impedance_of_a_polycrystal_in_MRayl": 21.4, "Debye_temperature_from_the_elastic_constants_in_K": 358, "least_lattice_thermal_conductivity_at_300_K_by_Cahill's_model_in_W/(m_K)": 0.81, "lattice_thermal_conductivity_at_300_K_by_Slack's_formula_in_W/(m_K)": null}, "structure": {"cell": {"a": 4.034, "c": 15.275}, "sites": [["Na", "4e", 0, 0, 0.1817], ["Ti", "4c", 0, 0.5, 0], ["As", "4e", 0, 0, 0.3825], ["O", "2a", 0, 0, 0]], "relaxed_in": "vdW-DF-cx", "starting_structure": "a calculated one from the Materials Project"}, "notes_on_the_results": {"notes": ["Sound, from the elastic constants by VASP's vdW-DF-cx: in a polycrystal 5.21 km/s lengthwise and 2.85 in shear, from a bulk modulus of 67.2 GPa, a shear modulus of 33.4 GPa and a density of 4.11 g/cm³. Its acoustic impedance is 21.4 MRayl.", "The three waves' speeds in km/s are 6.10, 3.11 and 2.55 along a; 4.41, 2.55 and 2.55 along c. Over all directions they range from 2.55 to 6.26.", "Debye temperature: 358 K, from a mean speed of 3.14 km/s, which is over the single crystal's directions and weights the slowest waves most.", "Cahill's model gives 0.81 W/(m K) at 300 K for the conductivity that its lattice would have as a glass, which is roughly the least that it could have.", "In vdW-DF-cx it is a metal, whose electrons carry and scatter heat, so Slack's estimate is left out."]}, "run_times": {"this_calculation": ["The learned potential PET-OMat, finite-difference Hessian to precondition DFT's relaxation, 9 runs (7 atoms): 9 to 13 s each on 4 vCPUs (AMD EPYC), summing to 1.7 min.", "VASP, vdW-DF-cx relaxation in a fixed cell for the elastic constants, 9 runs (7 atoms, 17×17×17 k-mesh, spin-polarised): from 21 min (2 steps) to 4.3 h (3 steps) on 16 vCPUs, summing to 23 h.", "Together these used 361 vCPU-hours."]}}